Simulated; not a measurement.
{"formula": "Tl2SnTeO6", "space_group": "P-31c", "property": "relaxed structure and formation energy", "method": {"name": "r²SCAN+rVV10", "program": "our DFT code", "known_error": "On layered crystals in our tests, it missed measured formation enthalpies by 0.08 eV per atom and volumes by 1.9% on average. Its competing phases and elements may have used any of our builds. Put on one zero, their energies agreed within 0.13 meV per atom in nine of ten, but about one magnetic run in fifty ended in another state."}, "notes": ["A learned potential took the relaxation's first steps, and DFT finished it. No distortion of lower symmetry was looked for, except any that an order of spins or orbitals brings, so the crystal may be unstable against one.", "The values with spin–orbit coupling rest on a further run, with no atom moved. All the others leave it out. In our tests on six compounds, our DFT code and VASP differed by 0.01 eV per atom on average in the coupling's effect on the formation energy.", "The hull is built from a list of measured and predicted phases of these elements, in the same method. Most of those were relaxed by a learned potential and then loosely by DFT, which in a few left the potential's cell as it was.", "Without spin–orbit coupling, which lowers free atoms of Tl, Pb, Bi and Po, the cohesive energy is too high.", "Our list of phases has no other structure of this formula, so none was compared.", "The gap in r²SCAN+rVV10 is typically 20 to 30% too narrow, by our tests."], "structure": {"cell": {"a": 5.352, "c": 13.875}, "sites": [["Tl", "4f", "1/3", "2/3", 0.5618], ["Sn", "2c", "1/3", "2/3", 0.25], ["Te", "2a", 0, 0, 0.25], ["O", "12i", 0.0371, 0.3152, 0.1705]], "relaxed_in": "r²SCAN+rVV10", "before_relaxation": {"source": "a guess, made by putting other elements into another crystal's structure, and relaxing or resizing it with learned potentials", "space_group": "P-31c", "cell": {"a": 5.38, "c": 14.48}, "sites": [["Tl", "4f", "1/3", "2/3", 0.5702], ["Sn", "2c", "1/3", "2/3", 0.25], ["Te", "2a", 0, 0, 0.25], ["O", "12i", 0.0373, 0.3162, 0.1738]]}}, "values": {"formation_energy_eV_per_atom": -1.327, "energy_above_hull_meV_per_atom": 0, "cohesive_energy_eV_per_atom": 4.1, "band_gap_eV": 2.46, "gap_is_direct": false, "least_direct_gap_eV": 2.48, "density_g_per_cm3": 7.25, "volume_Å3_per_atom": 17.21, "magnetic_order": "none", "formation_energy_with_spin_orbit_eV_per_atom": -1.286, "band_gap_with_spin_orbit_eV": 2.4, "least_direct_gap_with_spin_orbit_eV": 2.43, "dimensions_of_bonding": 2, "is_polar": false, "nearest_neighbours_Å": {"Te–O": 1.94, "Sn–O": 2.07, "Tl–O": 2.53}, "neighbours": {"Tl": "3 O at 2.53 Å [TlO₃ trigonal pyramid]", "Sn": "6 O at 2.07 Å [SnO₆ octahedron, angles 76 to 97°]", "Te": "6 O at 1.94 Å [TeO₆ octahedron, angles 82 to 97°]", "O": "1 Te at 1.94 Å, 1 Sn at 2.07 Å (Te–O–Sn 101°) and 1 Tl at 2.53 Å"}, "shortest_distances_of_other_pairs_Å": {"Tl–Tl": 3.53}, "lowest_mixture_of_other_formulas": [{"formula": "Tl2TeO4", "space_group": "C2/c", "share_of_atoms": 0.7, "formation_energy_eV_per_atom": -1.051, "structure_is_from": "our own calculations"}, {"formula": "SnO2", "space_group": "P4_2/mnm", "share_of_atoms": 0.3, "formation_energy_eV_per_atom": -1.953, "structure_is_from": "the Materials Project"}], "energy_above_that_mixture_meV_per_atom": -5}, "notes_on_the_results": {"notes": ["Through its 3 O, Tl shares corners with 3 Sn and 3 Te. Through its 6 O, Sn shares edges with 3 Te, and corners with 6 Tl. Through its 6 O, Te shares edges with 3 Sn, and corners with 6 Tl.", "The strongest bonds, judged by their lengths, form layers, and the shortest contact between those is Tl–Tl at 3.53 Å.", "The formation energy is relative to hcp Tl, grey Sn, trigonal Te and O₂ molecules.", "No moments survive from a start with parallel spins.", "The band gap is indirect, from Γ to a point near k = (0.12, 0, 0). At their nearest, the two edges' k-points lie 0.17 Å⁻¹ apart. The least direct gap lies at Γ. Here k is in the reciprocal axes of the conventional cell."]}, "run_times": {"relaxation_and_ground_state": ["The learned potential PET-MAD, first guess at the structure, which DFT may not use (20 atoms): 10 s on 4 vCPUs (AMD EPYC).", "Our DFT code, r²SCAN+rVV10 single point (20 atoms, 48 k-points, spin-polarised): 7 s on 16 vCPUs (Intel Xeon).", "Our DFT code, r²SCAN+rVV10 single point (20 atoms, 32 k-points): 7 s on 4 vCPUs (AMD EPYC).", "Our DFT code, r²SCAN+rVV10 relaxation, 3 runs (20 atoms): from 8 s (147 k-points, 2 steps) to 15 s (48 k-points, 2 steps) on 16 vCPUs (Intel Xeon), summing to 38 s.", "Our DFT code, r²SCAN+rVV10 single point with band energies, 2 runs (20 atoms, 48 k-points): 6 s (bands at 15 k-points) and 9 s (bands at 37 k-points) on 16 vCPUs (Intel Xeon).", "Our DFT code, r²SCAN+rVV10+SOC single point with band energies (20 atoms, 32 k-points, bands at 10 k-points): 16 s on 16 vCPUs (Intel Xeon).", "Together these used 21 vCPU-minutes."]}}